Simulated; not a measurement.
{"material": "amorphous Al₀.₇Ta₀.₃O₁.₈ on GaN", "family": "amorphous insulators on GaN and silicon carbide", "design": {"channel": "GaN", "host": "Al", "guest": "Ta", "share": 0.3, "nitrogen": 0}, "what": "one periodic stack of amorphous Al₀.₇Ta₀.₃O₁.₈ and GaN(0001), with two interfaces", "formula": "Al28Ga120Ta12H18N120O81", "method": "Quenched from the melt with the learned potential PET-MAD, and partly relaxed in r²SCAN with the channel's inner planes held. The barriers use this stack's line-up, HSE06 edges for the channel, and dielectric-dependent PBE0 edges for the vibrating glass. The channel is two mirrored halves, whose backs are capped with hydrogen and face each other across a gap.", "check_against_measurements": {"summary": "Barriers for holes were compared with 18 photoemission values from three groups, mostly of simple oxides on GaN. A change of insulator within one group's values was 0.63 eV off, against 1.03 eV for predicting no change, but among the metal oxides alone it was hardly better than predicting no change. Barriers for electrons failed the same check (1.6 eV off, no better than no change), and oxynitrides, the interface's own dipole and the other properties are unchecked.", "properties": {"barrier for holes": {"bar": "missed, with an error in a change of 0.63 eV, where 0.5 was allowed and predicting no change gives 1.03", "least_change_taken_as_resolved": "0.65 eV"}}, "failed": {"barrier for electrons": "an error in a change of 1.63 eV, against a bar of 0.50 and 1.60 for predicting no change"}}, "known_limit": "Against 12 measured cases on GaN and SiC, ten of this method's conduction edges were within about 0.8 eV, as often high as low. MgO's was about 3 eV too low, and that of an oxide of Al and Ti 1.5 eV too high. So a change in the barrier for electrons between insulators was no better than predicting none.", "caveats": ["By our own rule, a cell is partly crystallised if its cations' strongest Bragg peak is over half a perfect crystal's. Glassy ones have 0.15 to 0.4 of it, and some lie between.", "The hybrid's gaps of these glasses can miss those of real films by about 2 eV either way. Silica's is 9.9 eV against a measured 8.9 (Afanas'ev and Stesmans, 2000), and MgO's barriers on GaN are 2.3 eV for holes and 0.1 for electrons, against a measured 1.2 and 2.8 (Supardan and colleagues, 2019)."], "against_photoemission": "This very pair wasn't compared. In the check's Al₂O₃ on GaN, the insulator's conduction edge over the channel's valence edge is 0.13 eV above the median of 3 series of measurements (whose values span 0.8 eV), and the barrier for holes is within 0.1 eV of the median of 2 series of measurements (whose values span 0.8 eV). This design may miss by another amount.", "quench_ps": 13.8, "partly_crystallised": false, "strongest_bragg_peak_of_the_cations": 0.295, "barriers_ev": {"electrons": 2.174, "holes": 1.316}, "r2scan_gap_at_one_k_point_ev": 1.806, "largest_force_left_ev_angstrom": 0.077, "structure_from_learned_potential": {"lattice_angstrom": [[9.567, 5.524, 0.0], [-9.567, 5.524, 0.0], [0.0, 0.0, 46.023]], "sites_fractional": [["Ga", 0.9946, 0.4969, 0.6124], ["Ga", 0.1688, 0.8515, 0.6124], ["Ga", 0.9951, 0.0048, 0.6093], ["Ga", 0.1668, 0.3355, 0.6131], ["Ga", 0.3324, 0.6682, 0.6083], ["Ga", 0.3399, 0.1804, 0.6088], ["Ga", 0.5085, 0.5117, 0.6096], ["Ga", 0.6653, 0.8383, 0.6067], ["Ga", 0.5006, 0.0015, 0.6123], ["Ga", 0.6689, 0.3375, 0.6071], ["Ga", 0.8411, 0.6758, 0.6095], ["Ga", 0.8318, 0.1683, 0.6085], ["N", 0.1627, 0.6737, 0.599], ["N", 0.3384, 0.0094, 0.5969], ["N", 0.1671, 0.1711, 0.597], ["N", 0.3344, 0.4983, 0.5962], ["N", 0.4965, 0.8362, 0.5952], ["N", 0.5049, 0.344, 0.5948], ["N", 0.6723, 0.6734, 0.5947], ["N", 0.8314, 0.0044, 0.5937], ["N", 0.6636, 0.1668, 0.5952], ["N", 0.8357, 0.5069, 0.5956], ["N", 0.0036, 0.8422, 0.5952], ["N", 0.0034, 0.3348, 0.5961], ["Ga", 0.1649, 0.6677, 0.5548], ["Ga", 0.3342, 0.0007, 0.5541], ["Ga", 0.1664, 0.1677, 0.554], ["Ga", 0.3331, 0.4984, 0.5537], ["Ga", 0.4993, 0.8342, 0.553], ["Ga", 0.5006, 0.3349, 0.5528], ["Ga", 0.6675, 0.6669, 0.5529], ["Ga", 0.8336, 0.0008, 0.5523], ["Ga", 0.6657, 0.1655, 0.5532], ["Ga", 0.8345, 0.5015, 0.5534], ["Ga", 0.0008, 0.8345, 0.5533], ["Ga", 0.0012, 0.3337, 0.5539], ["N", 0.0, 0.5, 0.5393], ["N", 0.1667, 0.8333, 0.5393], ["N", 0.0, 0.0, 0.5393], ["N", 0.1667, 0.3333, 0.5393], ["N", 0.3333, 0.6667, 0.5393], ["N", 0.3333, 0.1667, 0.5393], ["N", 0.5, 0.5, 0.5393], ["N", 0.6667, 0.8333, 0.5393], ["N", 0.5, 0.0, 0.5393], ["N", 0.6667, 0.3333, 0.5393], ["N", 0.8333, 0.6667, 0.5393], ["N", 0.8333, 0.1667, 0.5393], ["Ga", 0.0, 0.5, 0.4968], ["Ga", 0.1667, 0.8333, 0.4968], ["Ga", 0.0, 0.0, 0.4968], ["Ga", 0.1667, 0.3333, 0.4968], ["Ga", 0.3333, 0.6667, 0.4968], ["Ga", 0.3333, 0.1667, 0.4968], ["Ga", 0.5, 0.5, 0.4968], ["Ga", 0.6667, 0.8333, 0.4968], ["Ga", 0.5, 0.0, 0.4968], ["Ga", 0.6667, 0.3333, 0.4968], ["Ga", 0.8333, 0.6667, 0.4968], ["Ga", 0.8333, 0.1667, 0.4968], ["N", 0.1667, 0.6667, 0.4829], ["N", 0.3333, 1.0, 0.4829], ["N", 0.1667, 0.1667, 0.4829], ["N", 0.3333, 0.5, 0.4829], ["N", 0.5, 0.8333, 0.4829], ["N", 0.5, 0.3333, 0.4829], ["N", 0.6667, 0.6667, 0.4829], ["N", 0.8333, 1.0, 0.4829], ["N", 0.6667, 0.1667, 0.4829], ["N", 0.8333, 0.5, 0.4829], ["N", 0.0, 0.8333, 0.4829], ["N", 1.0, 0.3333, 0.4829], ["Ga", 0.1667, 0.6667, 0.4403], ["Ga", 0.3333, 1.0, 0.4403], ["Ga", 0.1667, 0.1667, 0.4403], ["Ga", 0.3333, 0.5, 0.4403], ["Ga", 0.5, 0.8333, 0.4403], ["Ga", 0.5, 0.3333, 0.4403], ["Ga", 0.6667, 0.6667, 0.4403], ["Ga", 0.8333, 1.0, 0.4403], ["Ga", 0.6667, 0.1667, 0.4403], ["Ga", 0.8333, 0.5, 0.4403], ["Ga", 0.0, 0.8333, 0.4403], ["Ga", 1.0, 0.3333, 0.4403], ["N", 0.0, 0.5, 0.4264], ["N", 0.1667, 0.8333, 0.4264], ["N", 0.0, 0.0, 0.4264], ["N", 0.1667, 0.3333, 0.4264], ["N", 0.3333, 0.6667, 0.4264], ["N", 0.3333, 0.1667, 0.4264], ["N", 0.5, 0.5, 0.4264], ["N", 0.6667, 0.8333, 0.4264], ["N", 0.5, 0.0, 0.4264], ["N", 0.6667, 0.3333, 0.4264], ["N", 0.8333, 0.6667, 0.4264], ["N", 0.8333, 0.1667, 0.4264], ["Ga", 0.0, 0.5, 0.3839], ["Ga", 0.1667, 0.8333, 0.3839], ["Ga", 0.0, 0.0, 0.3839], ["Ga", 0.1667, 0.3333, 0.3839], ["Ga", 0.3333, 0.6667, 0.3839], ["Ga", 0.3333, 0.1667, 0.3839], ["Ga", 0.5, 0.5, 0.3839], ["Ga", 0.6667, 0.8333, 0.3839], ["Ga", 0.5, 0.0, 0.3839], ["Ga", 0.6667, 0.3333, 0.3839], ["Ga", 0.8333, 0.6667, 0.3839], ["Ga", 0.8333, 0.1667, 0.3839], ["N", 0.1667, 0.6667, 0.37], ["N", 0.3333, 1.0, 0.37], ["N", 0.1667, 0.1667, 0.37], ["N", 0.3333, 0.5, 0.37], ["N", 0.5, 0.8333, 0.37], ["N", 0.5, 0.3333, 0.37], ["N", 0.6667, 0.6667, 0.37], ["N", 0.8333, 1.0, 0.37], ["N", 0.6667, 0.1667, 0.37], ["N", 0.8333, 0.5, 0.37], ["N", 0.0, 0.8333, 0.37], ["N", 1.0, 0.3333, 0.37], ["H", 0.3333, 1.0, 0.3478], ["H", 0.1667, 0.1667, 0.3478], ["H", 0.3333, 0.5, 0.3478], ["H", 0.5, 0.8333, 0.3478], ["H", 0.6667, 0.6667, 0.3478], ["H", 0.6667, 0.1667, 0.3478], ["H", 0.8333, 0.5, 0.3478], ["H", 0.0, 0.8333, 0.3478], ["H", 1.0, 0.3333, 0.3478], ["Ga", 0.9989, 0.4954, 0.0007], ["Ga", 0.1664, 0.8324, 0.0004], ["Ga", 0.9965, 0.9973, 0.0007], ["Ga", 0.165, 0.3324, 0.9994], ["Ga", 0.3311, 0.6634, 0.9997], ["Ga", 0.3341, 0.1607, 0.0019], ["Ga", 0.4992, 0.4943, 0.0023], ["Ga", 0.6619, 0.8238, 0.0005], ["Ga", 0.506, 0.9989, 0.0017], ["Ga", 0.6724, 0.334, 0.0024], ["Ga", 0.8438, 0.6649, 0.9987], ["Ga", 0.8322, 0.1613, 0.9979], ["N", 0.1657, 0.6649, 0.0134], ["N", 0.3375, 0.9968, 0.0143], ["N", 0.1665, 0.1655, 0.0132], ["N", 0.333, 0.4973, 0.0143], ["N", 0.4976, 0.8281, 0.0142], ["N", 0.5012, 0.3292, 0.0142], ["N", 0.6707, 0.6601, 0.013], ["N", 0.8273, 0.9931, 0.0135], ["N", 0.6708, 0.166, 0.0143], ["N", 0.8376, 0.5, 0.0154], ["N", 0.0027, 0.8358, 0.0148], ["N", 0.9983, 0.3267, 0.0137], ["Ga", 0.1665, 0.6665, 0.0561], ["Ga", 0.3338, 0.9991, 0.0567], ["Ga", 0.1661, 0.1667, 0.0562], ["Ga", 0.3327, 0.4996, 0.0566], ["Ga", 0.4995, 0.8323, 0.0566], ["Ga", 0.5005, 0.3329, 0.0569], ["Ga", 0.6684, 0.6662, 0.0561], ["Ga", 0.8325, 0.9995, 0.0561], ["Ga", 0.6681, 0.1667, 0.0566], ["Ga", 0.8346, 0.5011, 0.057], ["Ga", 0.0001, 0.8335, 0.0565], ["Ga", 0.9994, 0.3319, 0.0561], ["N", 0.0, 0.5, 0.0703], ["N", 0.1667, 0.8333, 0.0703], ["N", 0.0, 0.0, 0.0703], ["N", 0.1667, 0.3333, 0.0703], ["N", 0.3333, 0.6667, 0.0703], ["N", 0.3333, 0.1667, 0.0703], ["N", 0.5, 0.5, 0.0703], ["N", 0.6667, 0.8333, 0.0703], ["N", 0.5, 0.0, 0.0703], ["N", 0.6667, 0.3333, 0.0703], ["N", 0.8333, 0.6667, 0.0703], ["N", 0.8333, 0.1667, 0.0703], ["Ga", 0.0, 0.5, 0.1129], ["Ga", 0.1667, 0.8333, 0.1129], ["Ga", 0.0, 0.0, 0.1129], ["Ga", 0.1667, 0.3333, 0.1129], ["Ga", 0.3333, 0.6667, 0.1129], ["Ga", 0.3333, 0.1667, 0.1129], ["Ga", 0.5, 0.5, 0.1129], ["Ga", 0.6667, 0.8333, 0.1129], ["Ga", 0.5, 0.0, 0.1129], ["Ga", 0.6667, 0.3333, 0.1129], ["Ga", 0.8333, 0.6667, 0.1129], ["Ga", 0.8333, 0.1667, 0.1129], ["N", 0.1667, 0.6667, 0.1268], ["N", 0.3333, 1.0, 0.1268], ["N", 0.1667, 0.1667, 0.1268], ["N", 0.3333, 0.5, 0.1268], ["N", 0.5, 0.8333, 0.1268], ["N", 0.5, 0.3333, 0.1268], ["N", 0.6667, 0.6667, 0.1268], ["N", 0.8333, 1.0, 0.1268], ["N", 0.6667, 0.1667, 0.1268], ["N", 0.8333, 0.5, 0.1268], ["N", 0.0, 0.8333, 0.1268], ["N", 1.0, 0.3333, 0.1268], ["Ga", 0.1667, 0.6667, 0.1693], ["Ga", 0.3333, 1.0, 0.1693], ["Ga", 0.1667, 0.1667, 0.1693], ["Ga", 0.3333, 0.5, 0.1693], ["Ga", 0.5, 0.8333, 0.1693], ["Ga", 0.5, 0.3333, 0.1693], ["Ga", 0.6667, 0.6667, 0.1693], ["Ga", 0.8333, 1.0, 0.1693], ["Ga", 0.6667, 0.1667, 0.1693], ["Ga", 0.8333, 0.5, 0.1693], ["Ga", 0.0, 0.8333, 0.1693], ["Ga", 1.0, 0.3333, 0.1693], ["N", 0.0, 0.5, 0.1832], ["N", 0.1667, 0.8333, 0.1832], ["N", 0.0, 0.0, 0.1832], ["N", 0.1667, 0.3333, 0.1832], ["N", 0.3333, 0.6667, 0.1832], ["N", 0.3333, 0.1667, 0.1832], ["N", 0.5, 0.5, 0.1832], ["N", 0.6667, 0.8333, 0.1832], ["N", 0.5, 0.0, 0.1832], ["N", 0.6667, 0.3333, 0.1832], ["N", 0.8333, 0.6667, 0.1832], ["N", 0.8333, 0.1667, 0.1832], ["Ga", 0.0, 0.5, 0.2257], ["Ga", 0.1667, 0.8333, 0.2257], ["Ga", 0.0, 0.0, 0.2257], ["Ga", 0.1667, 0.3333, 0.2257], ["Ga", 0.3333, 0.6667, 0.2257], ["Ga", 0.3333, 0.1667, 0.2257], ["Ga", 0.5, 0.5, 0.2257], ["Ga", 0.6667, 0.8333, 0.2257], ["Ga", 0.5, 0.0, 0.2257], ["Ga", 0.6667, 0.3333, 0.2257], ["Ga", 0.8333, 0.6667, 0.2257], ["Ga", 0.8333, 0.1667, 0.2257], ["N", 0.1667, 0.6667, 0.2396], ["N", 0.3333, 1.0, 0.2396], ["N", 0.1667, 0.1667, 0.2396], ["N", 0.3333, 0.5, 0.2396], ["N", 0.5, 0.8333, 0.2396], ["N", 0.5, 0.3333, 0.2396], ["N", 0.6667, 0.6667, 0.2396], ["N", 0.8333, 1.0, 0.2396], ["N", 0.6667, 0.1667, 0.2396], ["N", 0.8333, 0.5, 0.2396], ["N", 0.0, 0.8333, 0.2396], ["N", 1.0, 0.3333, 0.2396], ["H", 0.3333, 1.0, 0.2618], ["H", 0.1667, 0.1667, 0.2618], ["H", 0.3333, 0.5, 0.2618], ["H", 0.5, 0.8333, 0.2618], ["H", 0.6667, 0.6667, 0.2618], ["H", 0.6667, 0.1667, 0.2618], ["H", 0.8333, 0.5, 0.2618], ["H", 0.0, 0.8333, 0.2618], ["H", 1.0, 0.3333, 0.2618], ["O", 0.8609, 0.7186, 0.6493], ["O", 0.5791, 0.3946, 0.6999], ["O", 0.9759, 0.9826, 0.9601], ["O", 0.8441, 0.5203, 0.7983], ["O", 0.607, 0.7643, 0.9621], ["O", 0.3073, 0.9834, 0.8597], ["Al", 0.0926, 0.2101, 0.6863], ["O", 0.4136, 0.281, 0.8501], ["O", 0.7283, 0.2342, 0.9157], ["O", 0.4105, 0.9921, 0.9154], ["Al", 0.8979, 0.0556, 0.936], ["O", 0.4233, 0.1123, 0.6911], ["Al", 0.1494, 0.115, 0.899], ["O", 0.8958, 0.9301, 0.7436], ["O", 0.9662, 0.2351, 0.8269], ["Al", 0.5055, 0.4629, 0.7607], ["Al", 0.9922, 0.8855, 0.6706], ["O", 0.6684, 0.8338, 0.6463], ["Al", 0.0073, 0.8454, 0.9438], ["Al", 0.7804, 0.1564, 0.8303], ["Al", 0.0092, 0.1858, 0.8625], ["O", 0.3232, 0.8261, 0.71], ["O", 0.1265, 0.1131, 0.8611], ["O", 0.1756, 0.4618, 0.7966], ["O", 0.972, 0.6971, 0.8766], ["O", 0.7873, 0.1387, 0.6479], ["O", 0.9143, 0.1223, 0.6963], ["O", 0.666, 0.0416, 0.8045], ["O", 0.9917, 0.322, 0.7501], ["Al", 0.2949, 0.5466, 0.8752], ["O", 0.2361, 0.0947, 0.8079], ["O", 0.3156, 0.6339, 0.9598], ["O", 0.6559, 0.3197, 0.6472], ["O", 0.1436, 0.9733, 0.9173], ["O", 0.1788, 0.3424, 0.958], ["O", 0.4392, 0.0652, 0.781], ["Ta", 0.8401, 0.4218, 0.933], ["Al", 0.2719, 0.1049, 0.8443], ["Al", 0.2921, 0.0147, 0.9383], ["O", 0.1382, 0.0788, 0.6894], ["O", 0.3364, 0.1663, 0.9612], ["O", 0.7572, 0.0916, 0.7469], ["Al", 0.3683, 0.8952, 0.8792], ["O", 0.7289, 0.9594, 0.9175], ["Ta", 0.2506, 0.5226, 0.6794], ["O", 0.1869, 0.9901, 0.7476], ["O", 0.1621, 0.9258, 0.6498], ["O", 0.7381, 0.2821, 0.8384], ["Al", 0.3938, 0.681, 0.7379], ["Al", 0.5747, 0.2612, 0.7211], ["O", 0.3965, 0.5338, 0.7539], ["Al", 0.2772, 0.0814, 0.6706], ["Ta", 0.179, 0.3983, 0.7583], ["Al", 0.0778, 0.4149, 0.828], ["O", 0.649, 0.9514, 0.6975], ["O", 0.3297, 0.6244, 0.6462], ["Al", 0.3117, 0.3022, 0.9455], ["O", 0.0065, 0.4683, 0.9609], ["Al", 0.7923, 0.2949, 0.6628], ["O", 0.5405, 0.0115, 0.9618], ["O", 0.0365, 0.5053, 0.91], ["Al", 0.705, 0.7103, 0.6629], ["Ta", 0.5173, 0.4617, 0.8393], ["O", 0.0052, 0.1416, 0.9053], ["Al", 0.8068, 0.9895, 0.7226], ["Ta", 0.6127, 0.0456, 0.9248], ["Ta", 0.4876, 0.6209, 0.9377], ["Ta", 0.7992, 0.6822, 0.888], ["Al", 0.7037, 0.9184, 0.8786], ["O", 0.4081, 0.6353, 0.7017], ["O", 0.4612, 0.4633, 0.9601], ["O", 0.1655, 0.336, 0.6551], ["O", 0.9428, 0.4312, 0.6486], ["O", 0.8136, 0.0767, 0.862], ["O", 0.2099, 0.6103, 0.7442], ["O", 0.5679, 0.5341, 0.6502], ["O", 0.9576, 0.0092, 0.6482], ["O", 0.9088, 0.6779, 0.9619], ["O", 0.5361, 0.0834, 0.7308], ["Al", 0.0132, 0.878, 0.7364], ["O", 0.3023, 0.2579, 0.9103], ["O", 0.9396, 0.5079, 0.726], ["O", 0.7412, 0.792, 0.8666], ["O", 0.5425, 0.9211, 0.885], ["O", 0.22, 0.2573, 0.7659], ["O", 0.8302, 0.1384, 0.9582], ["O", 0.3701, 0.2339, 0.6485], ["O", 0.0428, 0.8062, 0.7025], ["O", 0.4364, 0.5615, 0.8551], ["O", 0.5992, 0.6196, 0.9091], ["O", 0.3105, 0.5362, 0.9133], ["Ta", 0.1077, 0.6793, 0.7194], ["O", 0.2585, 0.699, 0.8754], ["Al", 0.795, 0.9945, 0.6667], ["Al", 0.1618, 0.4975, 0.9396], ["O", 0.814, 0.8467, 0.6891], ["O", 0.001, 0.5121, 0.8438], ["O", 0.724, 0.3318, 0.7509], ["O", 0.1291, 0.591, 0.6864], ["O", 0.7424, 0.2596, 0.6992], ["Al", 0.5398, 0.3669, 0.664], ["Al", 0.8199, 0.4577, 0.8339], ["Al", 0.067, 0.6085, 0.8768], ["O", 0.4627, 0.2897, 0.7501], ["O", 0.7089, 0.5237, 0.8509], ["O", 0.8776, 0.8114, 0.9168], ["O", 0.9974, 0.7203, 0.7535], ["O", 0.7749, 0.5122, 0.9107], ["O", 0.6859, 0.5697, 0.7534], ["Al", 0.8328, 0.2721, 0.7321], ["O", 0.7168, 0.3647, 0.9637], ["O", 0.1776, 0.8738, 0.9613], ["Ta", 0.829, 0.534, 0.759], ["O", 0.1837, 0.3652, 0.7092], ["Ta", 0.4836, 0.9717, 0.6932], ["Ta", 0.5773, 0.018, 0.7683], ["Ta", 0.3079, 0.1299, 0.7709], ["O", 0.4976, 0.8319, 0.7584], ["O", 0.5078, 0.4578, 0.7999], ["O", 0.1467, 0.3938, 0.8624], ["O", 0.4725, 0.9646, 0.6522]]}, "structure_after_r2scan": {"lattice_angstrom": [[9.567, 5.524, 0.0], [-9.567, 5.524, 0.0], [0.0, 0.0, 46.023]], "sites_fractional": [["Ga", 0.9926, 0.4933, 0.6122], ["Ga", 0.1676, 0.8472, 0.6122], ["Ga", 0.9943, 0.0019, 0.6093], ["Ga", 0.166, 0.3327, 0.6128], ["Ga", 0.3311, 0.665, 0.6087], ["Ga", 0.3382, 0.1768, 0.6088], ["Ga", 0.5074, 0.5083, 0.6095], ["Ga", 0.6645, 0.8352, 0.6064], ["Ga", 0.4996, 0.9988, 0.6119], ["Ga", 0.6679, 0.3348, 0.6071], ["Ga", 0.8401, 0.6733, 0.6093], ["Ga", 0.8314, 0.1659, 0.6083], ["N", 0.1615, 0.6704, 0.599], ["N", 0.3373, 0.0067, 0.5969], ["N", 0.1662, 0.1685, 0.5969], ["N", 0.3339, 0.4962, 0.5962], ["N", 0.4952, 0.8331, 0.5953], ["N", 0.5034, 0.3408, 0.5949], ["N", 0.671, 0.6703, 0.5947], ["N", 0.8308, 0.0019, 0.5938], ["N", 0.6632, 0.1647, 0.5952], ["N", 0.8342, 0.5043, 0.5955], ["N", 0.0029, 0.8399, 0.5952], ["N", 0.0029, 0.3325, 0.5961], ["Ga", 0.1647, 0.6673, 0.5549], ["Ga", 0.3341, 0.0005, 0.5541], ["Ga", 0.1662, 0.1675, 0.554], ["Ga", 0.333, 0.4983, 0.5537], ["Ga", 0.499, 0.8338, 0.5531], ["Ga", 0.5004, 0.3346, 0.5529], ["Ga", 0.6674, 0.6665, 0.5528], ["Ga", 0.8336, 0.0007, 0.5524], ["Ga", 0.6657, 0.1654, 0.5532], ["Ga", 0.8342, 0.5012, 0.5534], ["Ga", 0.0007, 0.8343, 0.5533], ["Ga", 0.0012, 0.3335, 0.5538], ["N", 0.0, 0.5, 0.5393], ["N", 0.1667, 0.8333, 0.5393], ["N", 0.0, 0.0, 0.5393], ["N", 0.1667, 0.3333, 0.5393], ["N", 0.3333, 0.6667, 0.5393], ["N", 0.3333, 0.1667, 0.5393], ["N", 0.5, 0.5, 0.5393], ["N", 0.6667, 0.8333, 0.5393], ["N", 0.5, 0.0, 0.5393], ["N", 0.6667, 0.3333, 0.5393], ["N", 0.8333, 0.6667, 0.5393], ["N", 0.8333, 0.1667, 0.5393], ["Ga", 0.0, 0.5, 0.4968], ["Ga", 0.1667, 0.8333, 0.4968], ["Ga", 0.0, 0.0, 0.4968], ["Ga", 0.1667, 0.3333, 0.4968], ["Ga", 0.3333, 0.6667, 0.4968], ["Ga", 0.3333, 0.1667, 0.4968], ["Ga", 0.5, 0.5, 0.4968], ["Ga", 0.6667, 0.8333, 0.4968], ["Ga", 0.5, 0.0, 0.4968], ["Ga", 0.6667, 0.3333, 0.4968], ["Ga", 0.8333, 0.6667, 0.4968], ["Ga", 0.8333, 0.1667, 0.4968], ["N", 0.1667, 0.6667, 0.4829], ["N", 0.3333, 1.0, 0.4829], ["N", 0.1667, 0.1667, 0.4829], ["N", 0.3333, 0.5, 0.4829], ["N", 0.5, 0.8333, 0.4829], ["N", 0.5, 0.3333, 0.4829], ["N", 0.6667, 0.6667, 0.4829], ["N", 0.8333, 1.0, 0.4829], ["N", 0.6667, 0.1667, 0.4829], ["N", 0.8333, 0.5, 0.4829], ["N", 0.0, 0.8333, 0.4829], ["N", 1.0, 0.3333, 0.4829], ["Ga", 0.1667, 0.6667, 0.4403], ["Ga", 0.3333, 1.0, 0.4403], ["Ga", 0.1667, 0.1667, 0.4403], ["Ga", 0.3333, 0.5, 0.4403], ["Ga", 0.5, 0.8333, 0.4403], ["Ga", 0.5, 0.3333, 0.4403], ["Ga", 0.6667, 0.6667, 0.4403], ["Ga", 0.8333, 1.0, 0.4403], ["Ga", 0.6667, 0.1667, 0.4403], ["Ga", 0.8333, 0.5, 0.4403], ["Ga", 0.0, 0.8333, 0.4403], ["Ga", 1.0, 0.3333, 0.4403], ["N", 0.0, 0.5, 0.4264], ["N", 0.1667, 0.8333, 0.4264], ["N", 0.0, 0.0, 0.4264], ["N", 0.1667, 0.3333, 0.4264], ["N", 0.3333, 0.6667, 0.4264], ["N", 0.3333, 0.1667, 0.4264], ["N", 0.5, 0.5, 0.4264], ["N", 0.6667, 0.8333, 0.4264], ["N", 0.5, 0.0, 0.4264], ["N", 0.6667, 0.3333, 0.4264], ["N", 0.8333, 0.6667, 0.4264], ["N", 0.8333, 0.1667, 0.4264], ["Ga", 0.0, 0.5, 0.3839], ["Ga", 0.1667, 0.8333, 0.3839], ["Ga", 0.0, 0.0, 0.3839], ["Ga", 0.1667, 0.3333, 0.3839], ["Ga", 0.3333, 0.6667, 0.3839], ["Ga", 0.3333, 0.1667, 0.3839], ["Ga", 0.5, 0.5, 0.3839], ["Ga", 0.6667, 0.8333, 0.3839], ["Ga", 0.5, 0.0, 0.3839], ["Ga", 0.6667, 0.3333, 0.3839], ["Ga", 0.8333, 0.6667, 0.3839], ["Ga", 0.8333, 0.1667, 0.3839], ["N", 0.1667, 0.6667, 0.37], ["N", 0.3333, 1.0, 0.37], ["N", 0.1667, 0.1667, 0.37], ["N", 0.3333, 0.5, 0.37], ["N", 0.5, 0.8333, 0.37], ["N", 0.5, 0.3333, 0.37], ["N", 0.6667, 0.6667, 0.37], ["N", 0.8333, 1.0, 0.37], ["N", 0.6667, 0.1667, 0.37], ["N", 0.8333, 0.5, 0.37], ["N", 0.0, 0.8333, 0.37], ["N", 1.0, 0.3333, 0.37], ["H", 0.3333, 1.0, 0.3478], ["H", 0.1667, 0.1667, 0.3478], ["H", 0.3333, 0.5, 0.3478], ["H", 0.5, 0.8333, 0.3478], ["H", 0.6667, 0.6667, 0.3478], ["H", 0.6667, 0.1667, 0.3478], ["H", 0.8333, 0.5, 0.3478], ["H", 0.0, 0.8333, 0.3478], ["H", 1.0, 0.3333, 0.3478], ["Ga", 0.9976, 0.4966, 0.0002], ["Ga", 0.1642, 0.8328, 0.0002], ["Ga", 0.9947, 0.998, 0.0001], ["Ga", 0.1642, 0.333, 0.9994], ["Ga", 0.3296, 0.6635, 0.9993], ["Ga", 0.3333, 0.1607, 0.0015], ["Ga", 0.4979, 0.4945, 0.0022], ["Ga", 0.6598, 0.8238, 1.0], ["Ga", 0.5052, 0.9991, 0.0013], ["Ga", 0.6722, 0.3346, 0.0017], ["Ga", 0.8415, 0.6674, 0.9991], ["Ga", 0.8328, 0.1644, 0.9975], ["N", 0.1646, 0.6657, 0.0132], ["N", 0.3367, 0.9972, 0.014], ["N", 0.1659, 0.1659, 0.0129], ["N", 0.3322, 0.4978, 0.0142], ["N", 0.4963, 0.8284, 0.014], ["N", 0.5007, 0.3293, 0.0139], ["N", 0.6681, 0.6608, 0.0132], ["N", 0.8258, 0.9944, 0.013], ["N", 0.6701, 0.1662, 0.0141], ["N", 0.8366, 0.5011, 0.0151], ["N", 0.0025, 0.8383, 0.0151], ["N", 0.9984, 0.3289, 0.0138], ["Ga", 0.1663, 0.6666, 0.056], ["Ga", 0.3337, 0.9991, 0.0566], ["Ga", 0.1659, 0.1666, 0.0561], ["Ga", 0.3325, 0.4998, 0.0565], ["Ga", 0.4993, 0.8323, 0.0564], ["Ga", 0.5005, 0.3328, 0.0568], ["Ga", 0.6679, 0.6664, 0.0562], ["Ga", 0.8321, 0.9997, 0.0559], ["Ga", 0.668, 0.1667, 0.0564], ["Ga", 0.8345, 0.5011, 0.0568], ["Ga", 0.0003, 0.8341, 0.0566], ["Ga", 0.9994, 0.3324, 0.0561], ["N", 0.0, 0.5, 0.0703], ["N", 0.1667, 0.8333, 0.0703], ["N", 0.0, 0.0, 0.0703], ["N", 0.1667, 0.3333, 0.0703], ["N", 0.3333, 0.6667, 0.0703], ["N", 0.3333, 0.1667, 0.0703], ["N", 0.5, 0.5, 0.0703], ["N", 0.6667, 0.8333, 0.0703], ["N", 0.5, 0.0, 0.0703], ["N", 0.6667, 0.3333, 0.0703], ["N", 0.8333, 0.6667, 0.0703], ["N", 0.8333, 0.1667, 0.0703], ["Ga", 0.0, 0.5, 0.1129], ["Ga", 0.1667, 0.8333, 0.1129], ["Ga", 0.0, 0.0, 0.1129], ["Ga", 0.1667, 0.3333, 0.1129], ["Ga", 0.3333, 0.6667, 0.1129], ["Ga", 0.3333, 0.1667, 0.1129], ["Ga", 0.5, 0.5, 0.1129], ["Ga", 0.6667, 0.8333, 0.1129], ["Ga", 0.5, 0.0, 0.1129], ["Ga", 0.6667, 0.3333, 0.1129], ["Ga", 0.8333, 0.6667, 0.1129], ["Ga", 0.8333, 0.1667, 0.1129], ["N", 0.1667, 0.6667, 0.1268], ["N", 0.3333, 1.0, 0.1268], ["N", 0.1667, 0.1667, 0.1268], ["N", 0.3333, 0.5, 0.1268], ["N", 0.5, 0.8333, 0.1268], ["N", 0.5, 0.3333, 0.1268], ["N", 0.6667, 0.6667, 0.1268], ["N", 0.8333, 1.0, 0.1268], ["N", 0.6667, 0.1667, 0.1268], ["N", 0.8333, 0.5, 0.1268], ["N", 0.0, 0.8333, 0.1268], ["N", 1.0, 0.3333, 0.1268], ["Ga", 0.1667, 0.6667, 0.1693], ["Ga", 0.3333, 1.0, 0.1693], ["Ga", 0.1667, 0.1667, 0.1693], ["Ga", 0.3333, 0.5, 0.1693], ["Ga", 0.5, 0.8333, 0.1693], ["Ga", 0.5, 0.3333, 0.1693], ["Ga", 0.6667, 0.6667, 0.1693], ["Ga", 0.8333, 1.0, 0.1693], ["Ga", 0.6667, 0.1667, 0.1693], ["Ga", 0.8333, 0.5, 0.1693], ["Ga", 0.0, 0.8333, 0.1693], ["Ga", 1.0, 0.3333, 0.1693], ["N", 0.0, 0.5, 0.1832], ["N", 0.1667, 0.8333, 0.1832], ["N", 0.0, 0.0, 0.1832], ["N", 0.1667, 0.3333, 0.1832], ["N", 0.3333, 0.6667, 0.1832], ["N", 0.3333, 0.1667, 0.1832], ["N", 0.5, 0.5, 0.1832], ["N", 0.6667, 0.8333, 0.1832], ["N", 0.5, 0.0, 0.1832], ["N", 0.6667, 0.3333, 0.1832], ["N", 0.8333, 0.6667, 0.1832], ["N", 0.8333, 0.1667, 0.1832], ["Ga", 0.0, 0.5, 0.2257], ["Ga", 0.1667, 0.8333, 0.2257], ["Ga", 0.0, 0.0, 0.2257], ["Ga", 0.1667, 0.3333, 0.2257], ["Ga", 0.3333, 0.6667, 0.2257], ["Ga", 0.3333, 0.1667, 0.2257], ["Ga", 0.5, 0.5, 0.2257], ["Ga", 0.6667, 0.8333, 0.2257], ["Ga", 0.5, 0.0, 0.2257], ["Ga", 0.6667, 0.3333, 0.2257], ["Ga", 0.8333, 0.6667, 0.2257], ["Ga", 0.8333, 0.1667, 0.2257], ["N", 0.1667, 0.6667, 0.2396], ["N", 0.3333, 1.0, 0.2396], ["N", 0.1667, 0.1667, 0.2396], ["N", 0.3333, 0.5, 0.2396], ["N", 0.5, 0.8333, 0.2396], ["N", 0.5, 0.3333, 0.2396], ["N", 0.6667, 0.6667, 0.2396], ["N", 0.8333, 1.0, 0.2396], ["N", 0.6667, 0.1667, 0.2396], ["N", 0.8333, 0.5, 0.2396], ["N", 0.0, 0.8333, 0.2396], ["N", 1.0, 0.3333, 0.2396], ["H", 0.3333, 1.0, 0.2618], ["H", 0.1667, 0.1667, 0.2618], ["H", 0.3333, 0.5, 0.2618], ["H", 0.5, 0.8333, 0.2618], ["H", 0.6667, 0.6667, 0.2618], ["H", 0.6667, 0.1667, 0.2618], ["H", 0.8333, 0.5, 0.2618], ["H", 0.0, 0.8333, 0.2618], ["H", 1.0, 0.3333, 0.2618], ["O", 0.8577, 0.7131, 0.6491], ["O", 0.5724, 0.3811, 0.7004], ["O", 0.9705, 0.9858, 0.9594], ["O", 0.8339, 0.4966, 0.7981], ["O", 0.6019, 0.7625, 0.9618], ["O", 0.2964, 0.9645, 0.8592], ["Al", 0.0886, 0.1983, 0.6862], ["O", 0.4034, 0.2611, 0.8496], ["O", 0.711, 0.2171, 0.9134], ["O", 0.396, 0.9752, 0.9146], ["Al", 0.896, 0.0631, 0.9357], ["O", 0.422, 0.1028, 0.691], ["Al", 0.1462, 0.1163, 0.8987], ["O", 0.8885, 0.9109, 0.7436], ["O", 0.9553, 0.2225, 0.8266], ["Al", 0.4993, 0.4425, 0.761], ["Al", 0.9903, 0.8771, 0.6709], ["O", 0.6672, 0.8271, 0.6459], ["Al", 0.0005, 0.8474, 0.9435], ["Al", 0.7696, 0.1404, 0.8305], ["Al", 0.0004, 0.1749, 0.8619], ["O", 0.3115, 0.8132, 0.7078], ["O", 0.1188, 0.1023, 0.8609], ["O", 0.1675, 0.4464, 0.7963], ["O", 0.9667, 0.6845, 0.8764], ["O", 0.7847, 0.1314, 0.6476], ["O", 0.9101, 0.1113, 0.6964], ["O", 0.6599, 0.0266, 0.8041], ["O", 0.986, 0.3046, 0.7494], ["Al", 0.2871, 0.5303, 0.8751], ["O", 0.2247, 0.072, 0.8077], ["O", 0.3114, 0.6303, 0.9596], ["O", 0.6508, 0.3121, 0.6471], ["O", 0.1391, 0.9751, 0.9173], ["O", 0.1754, 0.3391, 0.9579], ["O", 0.4308, 0.0435, 0.7807], ["Ta", 0.8356, 0.3999, 0.932], ["Al", 0.2603, 0.0861, 0.8441], ["Al", 0.2852, 0.0085, 0.938], ["O", 0.1344, 0.0668, 0.6893], ["O", 0.3332, 0.1625, 0.9605], ["O", 0.7512, 0.0734, 0.7461], ["Al", 0.3563, 0.8759, 0.8787], ["O", 0.7261, 0.9581, 0.9177], ["Ta", 0.2485, 0.5105, 0.6796], ["O", 0.1806, 0.9718, 0.7469], ["O", 0.1599, 0.9169, 0.6499], ["O", 0.7259, 0.2643, 0.8393], ["Al", 0.3902, 0.6605, 0.7382], ["Al", 0.567, 0.2434, 0.7204], ["O", 0.3899, 0.5129, 0.7539], ["Al", 0.2751, 0.0716, 0.6708], ["Ta", 0.172, 0.3793, 0.7584], ["Al", 0.0691, 0.4017, 0.8275], ["O", 0.6439, 0.9384, 0.6967], ["O", 0.3216, 0.6153, 0.6465], ["Al", 0.3085, 0.2994, 0.9453], ["O", 0.0056, 0.471, 0.9605], ["Al", 0.7865, 0.2857, 0.6627], ["O", 0.5372, 0.0083, 0.9612], ["O", 0.0299, 0.4863, 0.9092], ["Al", 0.7016, 0.7033, 0.663], ["Ta", 0.5084, 0.4429, 0.8397], ["O", 0.0006, 0.1413, 0.9045], ["Al", 0.8022, 0.9707, 0.7218], ["Ta", 0.5972, 0.031, 0.9233], ["Ta", 0.484, 0.6166, 0.9377], ["Ta", 0.7952, 0.6706, 0.8881], ["Al", 0.6973, 0.9039, 0.8791], ["O", 0.408, 0.6239, 0.7017], ["O", 0.4573, 0.4592, 0.9602], ["O", 0.1619, 0.3261, 0.655], ["O", 0.9344, 0.4226, 0.6479], ["O", 0.8048, 0.06, 0.8617], ["O", 0.2069, 0.5954, 0.7434], ["O", 0.565, 0.5268, 0.6504], ["O", 0.9553, 0.0019, 0.6482], ["O", 0.8982, 0.6876, 0.9623], ["O", 0.5287, 0.0653, 0.7306], ["Al", 0.0053, 0.8578, 0.737], ["O", 0.2983, 0.2603, 0.9098], ["O", 0.9319, 0.4905, 0.7255], ["O", 0.7319, 0.7756, 0.8666], ["O", 0.5309, 0.9005, 0.8854], ["O", 0.212, 0.2383, 0.7659], ["O", 0.8414, 0.1577, 0.9575], ["O", 0.3669, 0.225, 0.6488], ["O", 0.0334, 0.7897, 0.7024], ["O", 0.4282, 0.5435, 0.8555], ["O", 0.5974, 0.6107, 0.9101], ["O", 0.3076, 0.5302, 0.9133], ["Ta", 0.1027, 0.6634, 0.7191], ["O", 0.2487, 0.6821, 0.8748], ["Al", 0.7919, 0.9873, 0.6664], ["Al", 0.1587, 0.4914, 0.9396], ["O", 0.8097, 0.8392, 0.6891], ["O", 0.9903, 0.4964, 0.8436], ["O", 0.7174, 0.3114, 0.7507], ["O", 0.1208, 0.5711, 0.6865], ["O", 0.7335, 0.2433, 0.6988], ["Al", 0.5359, 0.359, 0.6644], ["Al", 0.808, 0.4395, 0.834], ["Al", 0.0576, 0.592, 0.8763], ["O", 0.4552, 0.2696, 0.7504], ["O", 0.7009, 0.5074, 0.8516], ["O", 0.8756, 0.807, 0.9153], ["O", 0.9919, 0.7012, 0.7536], ["O", 0.7781, 0.5015, 0.9115], ["O", 0.6786, 0.5493, 0.753], ["Al", 0.8267, 0.2542, 0.7314], ["O", 0.7161, 0.3551, 0.9631], ["O", 0.1708, 0.8703, 0.961], ["Ta", 0.8219, 0.5136, 0.7586], ["O", 0.1816, 0.3517, 0.7092], ["Ta", 0.4783, 0.9578, 0.6926], ["Ta", 0.5725, 0.0005, 0.7676], ["Ta", 0.3008, 0.1087, 0.771], ["O", 0.4941, 0.8144, 0.7576], ["O", 0.5013, 0.4403, 0.8003], ["O", 0.1384, 0.3799, 0.8618], ["O", 0.4697, 0.9576, 0.6515]]}, "definitions": "The barrier for holes is the channel's valence edge less the insulator's, and that for electrons is the insulator's conduction edge less the channel's. By our own rule, the glass's valence edge passes over one filled level for every 20 anions, which in oxides usually puts it 0.2 to 0.7 eV under the highest, and with nitrogen can put it further. Its conduction edge passes over up to as many empty levels that are spread over fewer than ten atoms.", "run_times": ["r²SCAN and HSE06 on the channel's crystal (4 atoms): 11 s on 16 vCPUs (Intel Xeon).", "melt, quench and vibrations of the glass with PET-MAD, 6 runs (112 atoms): 2,034 to 2,178 s each on 4 vCPUs (AMD EPYC).", "r²SCAN relaxation of the glass in the DFT code, 6 runs (112 atoms): 104 to 454 s each on 16 vCPUs (AMD EPYC, Intel Xeon).", "levels of the glass in the DFT code, once with HSE06 and twice with dielectric-dependent PBE0, 6 runs (112 atoms): 170 to 621 s each on 16 vCPUs (AMD EPYC, Intel Xeon).", "melt and quench of the insulator on the channel with PET-MAD, 10 runs (289 atoms): 720 to 1,688 s each on 16 vCPUs (AMD EPYC, Intel Xeon).", "r²SCAN relaxation of the stack in the DFT code, 10 runs (379 atoms): 298 to 665 s each on 16 vCPUs (AMD EPYC, Intel Xeon)."]}